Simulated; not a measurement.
{"formula": "La2RuAgGa", "space_group": "P2_1/m", "property": "Mössbauer parameters", "of": {"nucleus": "99Ru"}, "method": {"name": "r²SCAN", "program": "dft", "known_error": "In our tests its isomer shifts missed 11 measured ones by 0.06 mm/s on average, of a range of 1.9."}, "notes": ["The parameters are for atoms at rest. Velocities are for the γ ray of 89.4 keV. The coupling is eQVzz, for the excited level's tabulated quadrupole moment Q of +231 mb (Stone, IAEA, INDC(NDS)-0833, 2021).", "The isomer shift is against Ru metal, from the density at the nucleus by a straight line that is fitted to the measured shifts of 11 sites. Four of those are complex ions, which we calculated in salts of our own choice. We haven't compared this nucleus's calculated couplings with measured ones."], "structure": {"cell": {"a": 7.638, "b": 4.283, "c": 7.942, "beta": 108.31}, "sites": [["La", "2e", 0.1369, 0.25, 0.3546], ["La", "2e", 0.2679, 0.25, 0.9546], ["Ru", "2e", 0.8643, 0.25, 0.8927], ["Ag", "2e", 0.6618, 0.25, 0.3399], ["Ga", "2e", 0.5483, 0.25, 0.6772]], "relaxed_in": "r²SCAN", "starting_structure": "a calculated one from the Alexandria database"}, "values": {"sites": {"Ru": {"isomer_shift_mm_per_s": 0.03, "quadrupole_coupling_mm_per_s": -1.05, "Vzz_1e21_V_per_m2": -13.6, "asymmetry": 0.21, "Vzz_axis": "towards a neighbouring Ga"}}}, "ground_state": {"method": "r²SCAN", "program": "dft", "energy_above_hull_meV_per_atom": 93, "magnetic_order": "none"}, "notes_on_the_results": {"notes": ["By Löwdin's projections, Ru's d orbitals hold 7.51 electrons, and dxy + dx²−y² − (dxz + dyz)/2 − dz² is +0.12, with z along the axis of Vzz. These counts move charge from anions to cations, so they compare only between sites with like neighbours, and to about 0.03 electron. A positive imbalance makes Vzz more positive, but uneven p orbitals, which aren't counted, often outweigh it."]}, "run_times": {"this_property": ["r²SCAN single point with electric field gradients, 2 runs (10 atoms): 22 s (784 k-points) and 66 s (1,620 k-points) on 16 vCPUs.", "r²SCAN single point (10 atoms, 384 k-points): 33 s on 16 vCPUs (Intel Xeon).", "Together these used 32 vCPU-minutes."]}}